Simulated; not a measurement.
{"formula": "K2Au3", "space_group": "Immm", "property": "Bader charges", "method": {"name": "r²SCAN, with Bader's analysis of the density", "program": "our DFT code", "known_error": "In our tests on over 100 crystals, our DFT code's and VASP's mean charges of an element differed by 0.01 e in the median, and by about 0.3 e at most, in perchlorates, where our DFT code's match a calculation with all the electrons."}, "notes": ["A Bader charge is not an oxidation state: in a salt it's usually smaller, and in an alloy it also counts how the atoms share the space.", "Our own script averages the atoms' charges, and gives any maximum of the density on a bond between two like atoms of a non-metal or metalloid to those atoms.", "Electrons between the atoms, as in an electride, count as an atom's unless the density has a maximum there.", "The values leave out spin–orbit coupling."], "structure": {"cell": {"a": 4.894, "b": 5.507, "c": 10.011}, "sites": [["K", "4i", 0, 0, 0.3047], ["Au", "2b", 0, 0.5, 0.5], ["Au", "4g", 0, 0.2541, 0]], "relaxed_in": "r²SCAN", "starting_structure": "a measured one from the Crystallography Open Database"}, "values": {"mean_charges_e": {"K": 0.76, "Au": -0.51}, "mean_basin_volumes_Å3": {"K": 21.2, "Au": 30.9}}, "ground_state": {"method": "r²SCAN", "program": "our DFT code", "energy_above_hull_meV_per_atom": 0, "magnetic_order": "none"}, "run_times": {"this_property": ["Our DFT code, r²SCAN single point with Bader charges (5 atoms, 720 k-points): 15 s on 4 vCPUs (AMD EPYC)."]}}